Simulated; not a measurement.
{"formula": "ZnNiHfO4", "space_group": "Imma", "property": "magnetic ordering temperature, exchange couplings and magnons", "method": {"name": "r²SCAN+U (U = 2.4 eV on Ni) fit to collinear orders' energies, with a classical Monte Carlo", "program": "The DFT code and UppASD 6.0.2", "known_error": "On oxides and fluorides with a U it was mostly too low, and came within a quarter of the measured ordering temperature for 7 of 9 in our first test but only 1 of 11 in a second, where it gave 0.1 to 2 times the measured one, and it was far too high for a ferromagnetic iodide."}, "notes": ["The couplings are from the energies of collinear orders, with the relaxed crystal held. 15 runs were made, in cells of up to 28 atoms. The k-meshes have 30 to 64 points.", "The magnons are from linear spin-wave theory without anisotropy.", "The Curie–Weiss temperature is much rougher than an ordering temperature, and can have the wrong sign where couplings compete.", "A coupling's neighbours are the number of such pairs that an atom of its first site has, on average.", "With the same couplings, quantum spins S would have mean-field and Curie–Weiss temperatures (S + 1)/S times as large as these classical ones.", "With a U the couplings and magnons may still be too strong. Classical spins order too low, which can hide that in the temperature.", "The values leave out spin–orbit coupling.", "The remaining notes are on the crystal's structure and ground state.", "In our tests on oxides of divalent Mn or Ni, the gap in r²SCAN with a U was mostly too narrow, by up to 1.8 eV.", "r²SCAN+U can choose the wrong magnetic order, or give one to a crystal that really has none."], "values": {"neel_temperature_K": 16, "mean_field_temperature_K": 28, "curie_weiss_temperature_K": -2.1, "model_keeps_the_order": true, "magnon_bandwidth_meV": 14, "fastest_magnon_speed_km_per_s": 2.5, "slowest_magnon_speed_km_per_s": 0.48, "mean_spins_with_what_they_induce_μB": {"Ni": 2.0}, "chief_couplings": [{"pair": "Ni–Ni", "distance_Å": 3.0, "neighbours": 2, "spins": "parallel", "J_meV": 2.69}, {"pair": "Ni–Ni", "distance_Å": 5.31, "neighbours": 4, "spins": "opposed", "J_meV": 0.07}, {"pair": "Ni–Ni", "distance_Å": 5.99, "neighbours": 2, "spins": "parallel", "J_meV": -0.58}, {"pair": "Ni–Ni", "distance_Å": 6.09, "neighbours": 4, "spins": "opposed", "J_meV": -0.69}, {"pair": "Ni–Ni", "distance_Å": 6.09, "neighbours": 4, "spins": "opposed", "J_meV": -0.34}, {"pair": "Ni–Ni", "distance_Å": 6.28, "neighbours": 2, "spins": "parallel", "J_meV": -0.38}, {"pair": "Ni–Ni", "distance_Å": 6.96, "neighbours": 4, "spins": "parallel", "J_meV": -0.04}]}, "structure": {"cell": {"a": 5.993, "b": 6.284, "c": 8.55}, "sites": [["Zn", "4e", 0, 0.25, 0.6359], ["Ni", "4c", 0.25, 0.25, 0.25], ["Hf", "4a", 0, 0, 0], ["O", "8h", 0, 0.0179, 0.2414], ["O", "8i", 0.2306, 0.25, 0.0014]], "relaxed_in": "r²SCAN+U (U = 2.4 eV on Ni)", "starting_structure": "a calculated one from the Alexandria database"}, "ground_state": {"method": "r²SCAN+U", "program": "dft", "energy_above_hull_meV_per_atom": 65, "magnetic_order": "antiferromagnetic"}, "notes_on_the_results": {"notes": ["They are fitted to E = −Σ J e·e over pairs of unit vectors, so a positive J favours parallel spins. There are 7 couplings, out to 7.0 Å, which take in those of longer bonds. The fit misses the energies by 0.01 meV per spin, where those energies span 9.4 meV per spin.", "All of one atom's couplings add up to: Ni +7.18 meV. In such a sum each counts as positive where it favours this order. In the model, parallel spins lie 3.9 meV per spin above this order, with the structure held.", "In the model this order is stable against every small turn, so no spiral, canting or other order lies lower."]}, "run_times": {"this_property": ["r²SCAN+U single point, 5 runs (spin-polarised): from 15 s (14 atoms, 4×4×4 k-mesh) to 37 s (28 atoms, 36 k-points) on 4 vCPUs (AMD EPYC), summing to 2.0 min.", "r²SCAN+U single point, 10 runs (28 atoms, spin-polarised): from 8 s (30 k-points) to 22 s (32 k-points) on 16 vCPUs, summing to 2.2 min.", "UppASD, classical Heisenberg Monte Carlo temperature scan with the model's ground state and spin waves (4 spins and 44 couplings per cell, supercells of some thousands of spins): 24 s on 16 vCPUs (AMD EPYC).", "Together these used 50 vCPU-minutes."]}}